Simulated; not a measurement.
{"fragment": "SiCl3", "formula": "SiCl3", "covered_by": "N*, 16 in the cell, or 11.8 a nm²", "face": "Mo₃Si(110)", "about": "Part of a network of reactions for the thermal atomic layer deposition of Mo3Si on itself. The slab was cut from the crystal at rev-vdW-DF2's lattice (a = 4.891 Å), and is 6.7 Å thick, with its lowest 44% of atoms held and Si outermost. In rev-vdW-DF2 it had the lowest surface energy of 15 endings of 5 low-index faces that aren't polar, each in its smallest cell, at chemical potentials midway between those of the film's equilibria with its two neighbouring solids. In rev-vdW-DF2's tests of this slab with Cl, CO and an adatom, a finer k-mesh than the energies' moved an energy of adsorption by up to 0.008 eV (0.5%), a wider cell (where the site was the same) by 0.005 eV (0.3%), and more held layers by 0.05 eV (3.1%), where the percentages are of those energies' mean size.", "method": "Plane-wave PAW DFT in our DFT code. rev-vdW-DF2 made the structures and vibrations, from starts that learned potentials proposed, and r²SCAN+rVV10, optB88-vdW and RPBE are single points on those structures. optB88-vdW is close kin to rev-vdW-DF2, so their agreement shows little. RPBE has no dispersion, so it binds large fragments too weakly, to the slab and to each other. A star marks what is adsorbed. Energies are electronic, with no zero-point energy unless they say so. PET-MAD ran with D3 dispersion. The slab is Mo48Si24, with its lowest 32 atoms held, in a cell of 1.35 nm² by 25 Å, with a dipole correction. Its k-mesh is 2×2 shifted for structures and 3×3 shifted for energies, which are extrapolated from a Gaussian smearing of 0.2 eV. Each energy had a search for lower electronic states. rev-vdW-DF2's also tested for a magnet, and the other methods have spin only where it found one. In a bond or a structure the slab's atoms are marked (s) and the layer's (l), and z is from the slab's highest atom under the layer alone. Atoms count as bonded within 1.22 times the sum of their covalent radii plus 0.1 Å, and hollows of different stacking aren't told apart. Wavenumbers are with the slab held still, so by the reduced mass the stretch of a bond to one of its atoms is too low, by up to about half where that atom is much the lighter. The layer is held still too, so the stretch of a heavy atom's bond to one of its light atoms can be several times too low. The layer's copies are spectators, and whatever the equation names is added to them. Every structure has that same count, which stay whole on the slab but are arranged anew, and its energy is taken against the layer alone, as its own search arranged it, which needn't be the lowest way. What is added can squeeze the spectators into the rest of a small cell, which can cost more than on a wide face at this coverage. Only a metal atom that is added, bare or in a complex, may bond to spectators, and not if one of its ligands is their like. Any other bond to one counts as another species, and so as another step. Whether such a layer would form, or last at a process's temperature, isn't tested here.", "the_layer_alone_in_rev-vdW-DF2": {"copies_by_their_bonds": {"N to 2 Mo and 2 Si": 7, "N to 2 Mo and 1 Si": 3, "N to 4 Mo": 2, "N to 1 Mo and 1 Si": 2, "N to 3 Mo and 1 Si": 2}, "copies_under_a_slab_atom": 1, "it_rebuilds_the_face": "It moves atoms of the slab by up to about 1.5 Å."}, "known_errors": ["Against 9 binding energies of H, O and small molecules on Ru, Rh and Ir, derived from measurements, the mean absolute error was 0.33 eV (29% of the mean size) in rev-vdW-DF2, 0.49 (43%) in r²SCAN+rVV10, 0.33 (29%) in optB88-vdW and 0.29 (25%) in RPBE. In rev-vdW-DF2, all of them were too strong. RPBE's error is mostly that of NH₃ and two alkanes, which it binds too weakly or not at all. In rev-vdW-DF2, 7 differences between them of over 0.2 eV (0.61 on average) were 25% off, and 100% had the right sign. So rev-vdW-DF2 missed our pass mark (0.2 eV and 25%, with differences under 50% off and 85% right in sign). Trends between faces are barely tested. No measured case had a halogen, a precursor or a large ligand, or was on Mo or a compound.", "That check is of clean faces. Among spectators only two values were checked, water's binding among O on Ru and CO's barrier to burning among O on Rh (with 0.44 of a layer, against the measured 0.5), and the mean absolute error was 0.18 eV (20% of the mean size) in rev-vdW-DF2, 0.33 (37%) in r²SCAN+rVV10, 0.18 (21%) in optB88-vdW and 0.27 (30%) in RPBE. These are too few for a pass.", "A lower arrangement may exist. A fragment that is no step's reactant has seldom had such a start.", "Of 161 random states and tops on covered faces, a search twice as long from another seed found one lower by over 0.1 eV for 29 (18%), by 1.12 eV at most, and only a higher one for 25. It found one for 1 of the 2 that had none.", "In 14 random cases with no spin in the narrower cells, VASP's r²SCAN+rVV10 gave the saddles' heights over their two ends within 0.008 eV of this program's on average (1.0% of their mean size), and 0.04 eV at worst."], "search": "The learned potential PET-MAD relaxed 120 starts, and then 64 changes to the lowest. Some were set aside, as two spectators came within bonding distance (46 starts); it bonded to a spectator (31 starts); it broke up (16 starts); one of the slab's atoms left its site (2 starts). Another learned potential relaxed the lowest again. DFT relaxed 5 of the proposed structures.", "reaction": "3 HCl(g) + SiH4(g) → SiCl3* + 3.5 H2(g)", "its_energy_eV": {"covered": {"rev-vdW-DF2": -3.26, "r²SCAN+rVV10": -3.49, "optB88-vdW": -3.46, "RPBE": -2.38, "range": "1.11 eV, 35% of their mean size (0.23 eV without RPBE)", "signs": "agree"}, "clean": {"rev-vdW-DF2": -3.73, "r²SCAN+rVV10": -3.75, "optB88-vdW": -3.83, "RPBE": -2.56}}, "rise_from_the_clean_face_eV": {"rev-vdW-DF2": 0.47, "r²SCAN+rVV10": 0.26, "optB88-vdW": 0.37, "RPBE": 0.18, "range": "0.29 eV, 91% of their mean size (0.21 eV without RPBE)", "signs": "agree"}, "in_rev-vdW-DF2": {"bonded": "Si to 1 Si", "bonded_on_the_clean_face": "Si to 1 Mo; Cl to 1 Mo", "bonds_to_the_slab_Å": {"Si2–Si(s)": [2.36]}, "own_bonds_Å": {"Cl1–Si2": 2.07, "Si2–Cl3": 2.05, "Si2–Cl4": 2.07}, "bader_charge_e": -0.21, "bader_charges_e": {"Cl1": -0.72, "Si2": 1.95, "Cl3": -0.72, "Cl4": -0.72}, "work_function_eV": {"the_layer_alone": 4.89, "with_it": 5.12}, "wavenumbers_cm-1": "13 22 33 86 91 102 167 170 284 487 539 554", "to_the_nearest_spectators_Å": ["Si2–N(l) 3.30", "Si2–N(l) 3.43", "Cl3–N(l) 3.57"], "structure_Å": "Cl1 0.00 0.00 3.16; Si2 -0.17 1.80 2.16; Cl3 1.31 3.05 2.83; Cl4 -2.02 2.63 2.59; Si(s) 0.00 1.35 -0.15; N(l) -0.78 -0.27 -0.34; N(l) -0.83 2.58 -1.12; N(l) 0.44 5.36 0.24"}, "doubts": ["Some of these results are doubtful; see the notes after them."], "notes_on_the_results": {"doubts": ["SiCl3*, with the layer, moves an atom of the slab by about 1.58 Å, so it doesn't simply lie on the face as that was cut."]}, "run_times": ["a search for a fragment's layers with the learned potential PET-MAD (100 atoms): 3,204 s on 16 vCPUs (AMD EPYC).", "anneals by molecular dynamics, and relaxations with a learned potential, and not DFT (88 atoms): 120 s on one shared H100.", "relaxations with a learned potential, and not DFT, 2 runs (88 to 92 atoms): 2 s each on one shared H100.", "rev-vdW-DF2 relaxation of a slab in our DFT code, 10 runs (88 to 92 atoms): 81 to 194 s each on 16 vCPUs (AMD EPYC).", "rev-vdW-DF2 single point on a slab in our DFT code, with a search for lower electronic states, 6 runs (88 to 92 atoms): 56 to 667 s each on 16 vCPUs (AMD EPYC, Intel Xeon).", "a search for a fragment's poses with the learned potential PET-MAD (76 atoms): 343 s on 16 vCPUs (AMD EPYC).", "a search for a fragment's poses among spectators with the learned potential PET-MAD (92 atoms): 629 s on 16 vCPUs (AMD EPYC).", "r²SCAN+rVV10 single point on a slab in our DFT code, with a search for lower electronic states, 3 runs (88 to 92 atoms): 190 to 415 s each on 16 vCPUs (AMD EPYC, Intel Xeon).", "optB88-vdW single point on a slab in our DFT code, with a search for lower electronic states, 3 runs (88 to 92 atoms): 65 to 202 s each on 16 vCPUs (AMD EPYC, Intel Xeon).", "RPBE single point on a slab in our DFT code, with a search for lower electronic states, 3 runs (88 to 92 atoms): 83 to 92 s each on 16 vCPUs (AMD EPYC, Intel Xeon).", "rev-vdW-DF2 force constants of an adsorbate by finite differences in our DFT code (92 atoms): 1,347 s on 16 vCPUs (Intel Xeon)."]}